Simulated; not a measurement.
{"formula": "Cr2MnFe", "space_group": "Pmmm", "property": "orbital make-up of the electronic states", "method": {"name": "r²SCAN, with Löwdin's projections of the states", "program": "our DFT code", "known_error": "In our tests on 61 crystals, our DFT code and VASP agreed within 0.05 eV on a centre and 1 point on a share nine times in ten, but another choice of orbitals often changes a share by 10 to 60% of itself, and typically moves a centre by 0.1 eV, or by 0.3 for an early metal's d and 0.7 for a metal's p."}, "notes": ["Our DFT code projects the states on free atoms' orbitals, made orthogonal by Löwdin's method, and our own script averages over energy, so counts and shares are approximate.", "A shell's centre is the mean energy of the middle 80% of its filled states, over all its element's atoms, and its marks are the means around their 10% and 90% points. Its count includes its share of the bonds, so a formally empty shell has one too.", "Energies are from the Fermi level, and states are counted down to −12 eV, or −17 for Cr 3d. A shell may have gaps between its marks, so its centre is a mean and needn't be a level. Weight in a distant band can pull a mark far out, and the centre too.", "Densities of states are of both spins, and are converged to about 5%, except beside narrow peaks and in dips. Those at the Fermi level are averaged over about 0.1 eV, so beside a steep edge they take in its tail.", "The rest of the states lies in shells that aren't named, such as most elements' outer s, or in no orbital, as between the atoms. Most metals' empty p shells aren't projected on, so their neighbours' counts and shares take in part of that weight.", "The remaining notes are on the crystal's structure and ground state.", "r²SCAN puts the magnetic metals Cr, Fe and Co too low in energy beside many of their compounds, so one that has been made can seem unstable, most of all where that element is among its competing phases.", "r²SCAN can give a metal moments that are too large, or that the real one lacks, and can choose the wrong order.", "r²SCAN's large moments on Cr made several metals' volumes over 5% too large in our tests."], "values": {"filled_shells": {"Cr 3d": {"electrons_per_atom": 5.1, "centre_eV": -2.64, "lower_mark_eV": -4.3, "upper_mark_eV": -1.2}, "Mn 3d": {"electrons_per_atom": 5.7, "centre_eV": -3.08, "lower_mark_eV": -4.6, "upper_mark_eV": -1.4}, "Fe 3d": {"electrons_per_atom": 6.9, "centre_eV": -2.11, "lower_mark_eV": -3.9, "upper_mark_eV": -0.8}}, "states_at_the_fermi_level_per_eV_per_atom": 0.63, "mean_states_per_eV_per_atom_in_ranges_from_the_fermi_level": {"−1.5 to 0 eV": 0.82, "−0.3 to 0 eV": 0.48, "0 to 0.3 eV": 0.69, "0 to 1.5 eV": 1.11}, "shares_at_the_fermi_level_percent": {"Fe 3d": 45, "Cr 3d": 36, "Mn 3d": 9, "the rest": 10}, "states_at_the_fermi_level_per_eV_per_atom_of_its_element": {"Cr 3d": 0.46, "Mn 3d": 0.21, "Fe 3d": 1.14}}, "structure": {"cell": {"a": 2.952, "b": 4.105, "c": 4.08}, "sites": [["Cr", "1a", 0, 0, 0], ["Cr", "1f", 0.5, 0.5, 0], ["Mn", "1d", 0.5, 0, 0.5], ["Fe", "1g", 0, 0.5, 0.5]], "relaxed_in": "r²SCAN", "starting_structure": "a calculated one from the Alexandria database"}, "ground_state": {"method": "r²SCAN", "program": "our DFT code", "energy_above_hull_meV_per_atom": 152, "magnetic_order": "ferrimagnetic"}, "notes_on_the_results": {"notes": ["Within 1.5 eV of the Fermi level the density of states, per eV and atom and averaged over about 0.1 eV, is highest (1.89) at +1.20 eV. Within 1.5 eV of the Fermi level it is lowest (0.42) at −0.40 eV."]}, "run_times": {"this_property": ["Our DFT code, r²SCAN single point with density of states (4 atoms, 972 k-points, 5,632-point k-mesh for the density of states, spin-polarised): 32 s on 16 vCPUs (Intel Xeon)."]}}